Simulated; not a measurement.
{"step": "Ir(CH2CHCH2)* → Ir(CH2CHCH)* + H*", "covered_by": "Cl*, 4 in the cell, or 2.5 a nm²", "face": "IrSi(011)", "about": "Part of a network of reactions for the thermal atomic layer deposition of IrSi on itself. The slab was cut from the crystal at rev-vdW-DF2's lattice (a = 5.556, b = 3.295, c = 6.265 Å), and is 7.4 Å thick, with its lowest 50% of atoms held and Si outermost. In rev-vdW-DF2 it had the lowest surface energy, by only 1 to 3%, of 38 endings of 9 low-index faces that aren't polar, each in its smallest cell, at chemical potentials midway between those of the film's equilibria with its two neighbouring solids. In rev-vdW-DF2's tests of this slab with Cl, CO and an adatom, a finer k-mesh than the energies' moved an energy of adsorption by up to 0.03 eV (1.6%), and more held layers by 0.07 eV (4.1%), where the percentages are of those energies' mean size.", "method": "Plane-wave PAW DFT in our DFT code. rev-vdW-DF2 made the structures and vibrations, from starts that learned potentials proposed, and r²SCAN+rVV10, optB88-vdW and RPBE are single points on those structures. optB88-vdW is close kin to rev-vdW-DF2, so their agreement shows little. RPBE has no dispersion, so it binds large fragments too weakly, to the slab and to each other. A star marks what is adsorbed. Energies are electronic, with no zero-point energy unless they say so. PET-MAD ran with D3 dispersion. The slab is Ir48Si48, with its lowest 48 atoms held, in a cell of 1.57 nm² by 25 Å, with a dipole correction. Its k-mesh is 2×2 shifted for structures and 2×2 shifted for energies, which are extrapolated from a Gaussian smearing of 0.2 eV. Each energy had a search for lower electronic states. rev-vdW-DF2's also tested for a magnet, and the other methods have spin only where it found one. In a bond or a structure the slab's atoms are marked (s) and the layer's (l), and z is from the slab's highest atom under the layer alone. Atoms count as bonded within 1.22 times the sum of their covalent radii plus 0.1 Å, and hollows of different stacking aren't told apart. Wavenumbers are with the slab held still, so by the reduced mass the stretch of a bond to one of its atoms is too low, by up to about half where that atom is much the lighter. The layer is held still too, so the stretch of a heavy atom's bond to one of its light atoms can be several times too low. The layer's copies are spectators, and whatever the equation names is added to them. Every structure has that same count, which stay whole on the slab but are arranged anew, and its energy is taken against the layer alone, as its own search arranged it, which needn't be the lowest way. What is added can squeeze the spectators into the rest of a small cell, which can cost more than on a wide face at this coverage. Only a metal atom that is added, bare or in a complex, may bond to spectators, and not if one of its ligands is their like. Any other bond to one counts as another species, and so as another step. Whether such a layer would form, or last at a process's temperature, isn't tested here. Each reactant and product is at its lowest found, in a cell of its own with the whole layer.", "the_layer_alone_in_rev-vdW-DF2": {"copies_by_their_bonds": {"Cl to 1 Si": 4}}, "search": "The learned potential PET-MAD began 18 scans and 40 guesses with the bonds half made, tried tops in 64 further arrangements of the spectators, and refined the lowest. DFT tried 3 of its lowest paths, and a lower one may exist. Moves between sites, of the spectators too, are taken to be faster than the step.", "known_errors": ["Against 15 barriers of small molecules on Ru, Rh, Ir and NiAl, derived from measurements (three are those of functionals that match molecular beams, one of them RPBE), the mean absolute error was 0.41 eV (46% of the mean size) in rev-vdW-DF2, 0.50 (55%) in r²SCAN+rVV10, 0.35 (39%) in optB88-vdW and 0.16 (18%) in RPBE. On average rev-vdW-DF2 put the 7 from the gas 0.56 eV (77%) too low, the 5 splittings on the surface 0.29 eV (31%) too low and the 3 recombinations 0.28 eV (22%) too high. In rev-vdW-DF2, 29 differences between them of over 0.2 eV (0.87 on average) were 58% off, and 86% had the right sign. So rev-vdW-DF2 missed our pass mark (0.2 eV and 25%, with differences under 50% off and 85% right in sign). RPBE met it. Trends between faces are barely tested. No measured case had a halogen, a precursor or a large ligand, or was on Mo or a silicide.", "In all 26 whole reactions that were checked against tabulated enthalpies (of metal halides, carbonyls and RuO₄), all four methods put the way from the gaseous precursor to the film too far uphill, by a mean 1.6 to 1.9 eV a molecule (47% to 57% of the mean size). Their spread doesn't show this error, and how it's shared among the steps is unknown.", "That check is of clean faces. Among spectators only two values were checked, water's binding among O on Ru and CO's barrier to burning among O on Rh (with 0.44 of a layer, against the measured 0.5), and the mean absolute error was 0.18 eV (20% of the mean size) in rev-vdW-DF2, 0.33 (37%) in r²SCAN+rVV10, 0.18 (21%) in optB88-vdW and 0.27 (30%) in RPBE. These are too few for a pass.", "A lower arrangement may exist. A fragment that is no step's reactant has seldom had such a start.", "Of 161 random states and tops on covered faces, a search twice as long from another seed found one lower by over 0.1 eV for 29 (18%), by 1.12 eV at most, and only a higher one for 25. It found one for 1 of the 2 that had none.", "In 14 random cases with no spin in the narrower cells, VASP's r²SCAN+rVV10 gave the saddles' heights over their two ends within 0.008 eV of this program's on average (1.0% of their mean size), and 0.04 eV at worst."], "outcome": "The top is a saddle that was converged on DFT's forces, with a negative curvature along its mode. DFT relaxations from its two sides gave the structures before and after it. Those could stop at 0.05 eV/Å, so either may be a shelf and no true minimum.", "top_above_the_reactants_eV": {"covered": {"rev-vdW-DF2": 1.94, "r²SCAN+rVV10": 2.1, "optB88-vdW": 1.96, "RPBE": 1.92, "range": "0.18 eV, 9% of their mean size (0.16 eV without RPBE)"}, "clean": {"rev-vdW-DF2": 1.46, "r²SCAN+rVV10": 1.49, "optB88-vdW": 1.56, "RPBE": 1.62}}, "top_above_the_products_eV": {"covered": {"rev-vdW-DF2": 1.36, "r²SCAN+rVV10": 1.7, "optB88-vdW": 1.22, "RPBE": 1.06, "range": "0.64 eV, 48% of their mean size (0.48 eV without RPBE)"}, "clean": {"rev-vdW-DF2": 0.94, "r²SCAN+rVV10": 1.13, "optB88-vdW": 0.89, "RPBE": 0.76}}, "reaction_energy_eV": {"covered": {"rev-vdW-DF2": 0.57, "r²SCAN+rVV10": 0.4, "optB88-vdW": 0.74, "RPBE": 0.86, "range": "0.46 eV, 72% of their mean size (0.34 eV without RPBE)", "signs": "agree"}, "clean": {"rev-vdW-DF2": 0.52, "r²SCAN+rVV10": 0.36, "optB88-vdW": 0.67, "RPBE": 0.86}}, "rise_of_the_top_from_the_clean_face_eV": {"rev-vdW-DF2": 0.25, "r²SCAN+rVV10": 0.41, "optB88-vdW": 0.1, "RPBE": 0.21, "range": "0.31 eV, 128% of their mean size (0.31 eV without RPBE)", "signs": "agree"}, "rates": {"about": "By transition-state theory, at kT/h over the highest in free energy of the top and the two sides, with no tunnelling, diffusion or count of equivalent paths. Where two fragments meet, a constant is per site, and is to be multiplied by both coverages. The adsorbate's atoms vibrate harmonically on a rigid slab, with imaginary modes and those under 50 cm⁻¹ raised to that, which understates the entropy of what is loosely bound. They leave out the layer's own vibrations and the entropy of its arrangements.", "°C": [200, 300, 400], "forward": {"rev-vdW-DF2_zero_point_change_to_the_top_eV": -0.21, "rev-vdW-DF2_prefactor_over_the_top_at_300_°C_per_s": "2.4e+13", "log10_rate_constant_per_s": {"rev-vdW-DF2": [-5.1, -1.8, 0.6], "r²SCAN+rVV10": [-6.8, -3.2, -0.7], "optB88-vdW": [-5.3, -1.9, 0.4], "RPBE": [-4.9, -1.7, 0.7], "range": [1.9, 1.5, 1.4], "range_without_RPBE": [1.7, 1.4, 1.3]}}, "backward": {"rev-vdW-DF2_zero_point_change_to_the_top_eV": -0.1, "rev-vdW-DF2_prefactor_over_the_top_at_300_°C_per_s": "1.2e+14", "log10_rate_constant_per_s": {"rev-vdW-DF2": [0.5, 3.0, 4.7], "r²SCAN+rVV10": [-3.0, 0.0, 2.2], "optB88-vdW": [2.1, 4.3, 5.8], "RPBE": [3.7, 5.6, 7.0], "range": [6.7, 5.6, 4.8], "range_without_RPBE": [5.1, 4.3, 3.6]}}}, "in_rev-vdW-DF2": {"apart": {"Ir(CH2CHCH2)*": "Ir to 4 Ir and 2 Si", "Ir(CH2CHCH)*": "Ir to 4 Ir and 2 Si; C to 1 Ir and 1 Si", "H*": "H to 1 Ir"}, "along_the_path": {"before": {"eV_against_the_top_on_the_structures_mesh": -1.89, "parting_C2–H3_Å": 1.09, "bonded": "Ir to 4 Ir and 2 Si"}, "top": {"eV_against_the_top_on_the_structures_mesh": 0.0, "parting_C2–H3_Å": 1.67, "bonded": "Ir to 4 Ir and 2 Si"}, "after": {"eV_against_the_top_on_the_structures_mesh": -0.11, "parting_C2–H3_Å": 2.29, "bonded": "Ir to 4 Ir and 2 Si; H to 1 Ir"}}, "at_the_top": {"bonds_to_the_slab_Å": {"Ir1–Si(s)": [2.29, 2.51], "Ir1–Ir(s)": [2.7, 2.75, 2.86, 2.93]}, "own_bonds_Å": {"Ir1–C2": 2.11, "Ir1–H3": 1.68, "C2–H4": 1.09, "C2–C5": 1.34, "C5–H6": 1.1, "Ir1–C7": 2.15, "C5–C7": 1.49, "C7–H8": 1.1, "C7–H9": 1.1}, "bader_charge_e": -0.42, "bader_charges_e": {"Ir1": -0.3, "C2": -0.21, "H3": 0.01, "H4": 0.07, "C5": 0.01, "H6": 0.05, "C7": -0.12, "H8": 0.04, "H9": 0.04}, "work_function_eV": {"the_layer_alone": 5.69, "with_it": 5.36}, "wavenumbers_cm-1": "718i 71 75 104 114 135 148 219 395 476 530 645 673 712 863 952 1002 1021 1085 1219 1378 1520 1754 2967 3017 3028 3104", "to_the_nearest_spectators_Å": ["H9–Cl(l) 2.98", "H8–Cl(l) 3.07", "H8–Cl(l) 5.15"], "structure_Å": "Ir1 0.00 0.00 0.70; C2 0.62 0.81 2.54; H3 -0.20 1.56 1.30; H4 1.40 1.53 2.77; C5 -0.07 -0.03 3.33; H6 0.09 -0.21 4.40; C7 -1.00 -0.78 2.44; H8 -0.99 -1.88 2.53; H9 -2.02 -0.40 2.42; Si(s) -0.05 0.10 -1.80; Ir(s) 2.01 1.24 -1.04; Ir(s) -2.34 -0.23 -0.93; Ir(s) -0.32 -2.20 -0.83; Ir(s) -0.66 2.30 -0.68; Si(s) 1.89 -1.11 0.03; Cl(l) -3.30 2.27 2.11; Cl(l) 0.67 -4.42 2.07; Cl(l) -2.25 -6.84 2.07"}}, "run_times": ["a search for a fragment's layers with the learned potential PET-MAD (120 atoms): 4,595 s on 16 vCPUs (AMD EPYC).", "anneals by molecular dynamics, and relaxations with a learned potential, and not DFT (100 atoms): 100 s on one shared H100.", "relaxations with a learned potential, and not DFT (100 atoms): 1 s on one shared H100.", "rev-vdW-DF2 relaxation of a slab in our DFT code, 5 runs (100 atoms): 99 to 184 s each on 16 vCPUs (AMD EPYC, Intel Xeon).", "rev-vdW-DF2 single point on a slab in our DFT code, with a search for lower electronic states, 4 runs (100 to 109 atoms): 38 to 488 s each on 16 vCPUs (AMD EPYC, Intel Xeon).", "a search for a fragment's poses with the learned potential PET-MAD (105 atoms): 576 s on 16 vCPUs (AMD EPYC).", "a search for a step's saddles with the learned potential PET-MAD, 2 runs (105 to 109 atoms): 1,261 to 1,646 s each on 16 vCPUs (AMD EPYC, Intel Xeon).", "a search for a fragment's poses among spectators with the learned potential PET-MAD (109 atoms): 301 s on 16 vCPUs (AMD EPYC).", "rev-vdW-DF2 search for a saddle and its ends in our DFT code, with the learned potential PET-MAD choosing the steps (109 atoms): 1,680 s on 16 vCPUs (AMD EPYC).", "r²SCAN+rVV10 single point on a slab in our DFT code, with a search for lower electronic states, 2 runs (100 to 109 atoms): 235 to 524 s each on 16 vCPUs (Intel Xeon).", "optB88-vdW single point on a slab in our DFT code, with a search for lower electronic states, 2 runs (100 to 109 atoms): 58 to 62 s each on 16 vCPUs (AMD EPYC).", "RPBE single point on a slab in our DFT code, with a search for lower electronic states, 2 runs (100 to 109 atoms): 24 to 32 s each on 16 vCPUs (AMD EPYC).", "rev-vdW-DF2 force constants of an adsorbate by finite differences in our DFT code, 2 runs (109 atoms): 751 to 823 s each on 16 vCPUs (AMD EPYC, Intel Xeon)."]}